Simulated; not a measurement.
{"series": "The residual resistivity of Ir (fcc) with S on sites of Ir", "what_changes": "their number", "about": "These values are gathered from the members' own records, and the series may have further members that aren't given here. A pair of members is compared in the methods that have both. The methods disagree on it if two put it in opposite orders, each by more than any stated margin, and it's otherwise too close to tell if one is within that margin. Signs are counted likewise. A percentage is null where the mean size is within the margin. Agreement between methods doesn't show that they're right.", "quantities": [{"quantity": "the residual resistivity, in µΩ·cm", "methods_and_checks": ["The Kubo–Greenwood formula on plane-wave DFT in VASP, with our own extrapolation from an added scattering rate η to none, in three random supercells of about 200 sites, with their atoms at rest after relaxations by a learned potential and then PBEsol. The cells' scatter leaves a value unsure by several per cent or more, in all the methods alike, so close members' order is unsure. We didn't calculate whether a crystal would hold so much disorder. We compared about 680 of our results with about 3 defects for each 100 sites, in PBEsol, with the dilute limit by another method and program, which they needn't match exactly. In hosts with ample carriers, about 530 defects with no spin gave a median of 0.99 times that limit, with four fifths between 0.78 and 1.22 times, and all between 0.3 and 2.5. Another 70 weak scatterers, whose limit is under 5 µΩ·cm, gave 0.8 to 2.3 times, and 34 that were run with spin 0.2 to 1.9. In semimetals and other hosts with few carriers, 46 gave 0.1 to 3.3 times. That leaves out the cases that we call unresolved and ten whose guests lay in another place, and no larger amount was compared. The functionals share these errors, so their spread is no bound on them. This method narrowly passed its lab check on crystals. r²SCAN (or PBEsol, for three with moments) was off by a factor of 1.32 on average, where our limit for passing is 1.35, against the measured residual resistivities of 21 crystals with 2 to 26% of vacancies or solutes. It gave 0.6 to 1.3 times the measured value, but 3.5 times for one nitride whose perfect crystal is unstable. It put in the right order all ten pairs that differ only in amount, and whose measured values differ by over 20%. None had interstitials or exchanged atoms, and none was of NiAl, TiN, Ru, Mo, Rh or Ir."], "members": [{"member": "2.9 for each 100 of all its sites", "note": "A relaxation stopped early, with forces of up to 0.11 eV/Å and pressures of up to 0.1 GPa.", "r²SCAN": 14.4, "PBEsol": 14.4, "LDA": 14.3}, {"member": "5.8 for each 100 of all its sites", "note": "A relaxation stopped early, with forces of up to 0.19 eV/Å and pressures of up to 0.1 GPa.", "r²SCAN": 28.6, "PBEsol": 28.3, "LDA": 28.0}, {"member": "12.0 for each 100 of all its sites", "note": "In the relaxation up to 19 of a cell's atoms on sites moved by over 0.6 Å, so many of its defects may have changed their form, and the name says only how they began. A relaxation stopped early, with forces of up to 0.41 eV/Å and pressures of up to 0.4 GPa.", "r²SCAN": 56.3, "PBEsol": 54.8, "LDA": 54.2}], "agreement": {"margin": 2.0, "all methods": {"on_each_member's_sign": {"agree": 3, "disagree": 0}, "on_each_pair's_order": {"agree": 3, "disagree": 0}}, "PBEsol against r²SCAN": {"on_each_member's_sign": {"agree": 3, "disagree": 0}, "on_each_pair's_order": {"agree": 3, "disagree": 0}, "mean_difference": -0.6, "mean_absolute_difference_as_percent_of_the_mean_size": 1.8, "mean_absolute_difference_in_changes_between_members_as_percent_of_their_mean_size": 3.6}, "LDA against r²SCAN": {"on_each_member's_sign": {"agree": 3, "disagree": 0}, "on_each_pair's_order": {"agree": 3, "disagree": 0}, "mean_difference": -0.933, "mean_absolute_difference_as_percent_of_the_mean_size": 2.8, "mean_absolute_difference_in_changes_between_members_as_percent_of_their_mean_size": 4.8}}}]}